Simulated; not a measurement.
{"material": "amorphous Mg₀.₆Ti₀.₄O₁.₄ on 4H-SiC", "family": "amorphous insulators on GaN and silicon carbide", "design": {"channel": "4H-SiC", "host": "Mg", "guest": "Ti", "share": 0.4, "nitrogen": 0}, "what": "one cell of amorphous Mg₀.₆Ti₀.₄O₁.₄", "formula": "Mg30Ti20O70", "method": "Quenched from the melt with the learned potential PET-MAD, which also gave the vibrations, and relaxed with its cell in r²SCAN (our DFT code). The gap with vibrations is from one snapshot, so its difference from the gap at rest is noisy. A gap is at Γ. It passes over one filled level for every 20 anions, and up to as many empty ones that are spread over fewer than ten atoms. The optical permittivity is from r²SCAN in VASP.", "check_against_measurements": {"summary": "Barriers for holes were compared with 18 photoemission values from three groups, mostly of simple oxides on GaN. A change of insulator within one group's values was 0.63 eV off, against 1.03 eV for predicting no change, but among the metal oxides alone it was hardly better than predicting no change. Barriers for electrons failed the same check (1.6 eV off, no better than no change), and oxynitrides, the interface's own dipole and the other properties are unchecked.", "properties": {"barrier for holes": {"bar": "missed, with an error in a change of 0.63 eV, where 0.5 was allowed and predicting no change gives 1.03", "least_change_taken_as_resolved": "0.65 eV"}}, "failed": {"barrier for electrons": "an error in a change of 1.63 eV, against a bar of 0.50 and 1.60 for predicting no change"}}, "known_limit": "Against 12 measured cases on GaN and SiC, ten of this method's conduction edges were within about 0.8 eV, as often high as low. MgO's was about 3 eV too low, and that of an oxide of Al and Ti 1.5 eV too high. So a change in the barrier for electrons between insulators was no better than predicting none.", "caveats": ["By our own rule, a cell is partly crystallised if its cations' strongest Bragg peak is over half a perfect crystal's. Glassy ones have 0.15 to 0.4 of it, and some lie between.", "The hybrid's gaps of these glasses can miss those of real films by about 2 eV either way. Silica's is 9.9 eV against a measured 8.9 (Afanas'ev and Stesmans, 2000), and MgO's barriers on GaN are 2.3 eV for holes and 0.1 for electrons, against a measured 1.2 and 2.8 (Supardan and colleagues, 2019)."], "quench_ps": 14.4, "partly_crystallised": false, "density_g_cm3": 3.235, "optical_permittivity_zz": 3.64, "gap_ev": {"r2scan": 3.831, "hse06": 5.128, "dielectric_dependent_pbe0": 6.156, "dielectric_dependent_pbe0_with_vibrations": 5.844}, "cations": {"Mg": {"anions_around": 4.9, "median_bond_angstrom": 2.045}, "Ti": {"anions_around": 5.0, "median_bond_angstrom": 1.888}}, "largest_force_left_ev_angstrom": 0.029, "structure_from_learned_potential": {"lattice_angstrom": [[11.283, 0.0, 0.0], [0.0, 11.283, 0.0], [0.0, 0.0, 11.283]], "sites_fractional": [["Ti", 0.7875, 0.1297, 0.1068], ["Mg", 0.0363, 0.1438, 0.237], ["Ti", 0.8898, 0.5058, 0.0323], ["Mg", 0.5083, 0.2556, 0.7811], ["Ti", 0.667, 0.7823, 0.4844], ["O", 0.6734, 0.2875, 0.8247], ["O", 0.6082, 0.4965, 0.1386], ["O", 0.5176, 0.6693, 0.7931], ["O", 0.3336, 0.2631, 0.7412], ["Mg", 0.5942, 0.8822, 0.0724], ["O", 0.086, 0.4912, 0.237], ["Mg", 0.0976, 0.8989, 0.3659], ["O", 0.1179, 0.2477, 0.6158], ["O", 0.7784, 0.4552, 0.9262], ["Ti", 0.9539, 0.6698, 0.767], ["Mg", 0.4767, 0.5795, 0.4414], ["O", 0.329, 0.1228, 0.0678], ["Mg", 0.2065, 0.6266, 0.6778], ["O", 0.8994, 0.8239, 0.7439], ["Ti", 0.1788, 0.3821, 0.1651], ["O", 0.4268, 0.8946, 0.0018], ["O", 0.033, 0.4603, 0.9808], ["O", 0.524, 0.1258, 0.9074], ["O", 0.5403, 0.1679, 0.6125], ["O", 0.994, 0.8498, 0.214], ["O", 0.8794, 0.6304, 0.1411], ["Ti", 0.3297, 0.3977, 0.6252], ["O", 0.4906, 0.7141, 0.1434], ["Ti", 0.4301, 0.9958, 0.8814], ["O", 0.2699, 0.5179, 0.5326], ["O", 0.0967, 0.6987, 0.3641], ["O", 0.0474, 0.6806, 0.6067], ["Mg", 0.1551, 0.5879, 0.966], ["O", 0.4633, 0.9615, 0.469], ["O", 0.1645, 0.7385, 0.0784], ["O", 0.4873, 0.4202, 0.6474], ["O", 0.7237, 0.7899, 0.1678], ["O", 0.6455, 0.1669, 0.3825], ["Mg", 0.8098, 0.5112, 0.5381], ["Ti", 0.5661, 0.0328, 0.3433], ["O", 0.2615, 0.4563, 0.0369], ["Ti", 0.623, 0.6533, 0.199], ["Ti", 0.1893, 0.1082, 0.9972], ["Mg", 0.9564, 0.1762, 0.6522], ["Mg", 0.2201, 0.5712, 0.3689], ["Ti", 0.9729, 0.6949, 0.4698], ["Mg", 0.0384, 0.6715, 0.2058], ["Mg", 0.5998, 0.3207, 0.5261], ["Ti", 0.1961, 0.1595, 0.7254], ["O", 0.8637, 0.0816, 0.2479], ["O", 0.921, 0.2911, 0.7775], ["O", 0.9188, 0.8854, 0.9994], ["O", 0.7927, 0.6855, 0.5089], ["Mg", 0.1966, 0.9139, 0.6588], ["O", 0.1547, 0.2299, 0.8773], ["O", 0.3206, 0.4636, 0.26], ["Mg", 0.4651, 0.5134, 0.8001], ["Mg", 0.3405, 0.8005, 0.1261], ["O", 0.7871, 0.0294, 0.7708], ["O", 0.2878, 0.0619, 0.6129], ["O", 0.7384, 0.3742, 0.6113], ["O", 0.2833, 0.0452, 0.8403], ["Mg", 0.43, 0.459, 0.1028], ["Mg", 0.1473, 0.2228, 0.4428], ["O", 0.1046, 0.974, 0.9354], ["Mg", 0.716, 0.1294, 0.8868], ["Mg", 0.9992, 0.2876, 0.9431], ["O", 0.3552, 0.6831, 0.3736], ["O", 0.8671, 0.5401, 0.709], ["O", 0.9382, 0.5331, 0.4216], ["O", 0.4116, 0.1374, 0.3542], ["Ti", 0.9182, 0.4106, 0.3087], ["O", 0.5142, 0.4052, 0.3982], ["Ti", 0.4631, 0.7772, 0.6998], ["O", 0.8945, 0.6535, 0.9239], ["Mg", 0.8395, 0.9009, 0.2875], ["Mg", 0.2725, 0.0729, 0.2521], ["O", 0.3035, 0.7767, 0.7006], ["Ti", 0.3863, 0.3217, 0.3249], ["Ti", 0.3481, 0.8372, 0.4125], ["O", 0.5179, 0.7274, 0.5483], ["O", 0.5205, 0.9195, 0.7642], ["Mg", 0.823, 0.1868, 0.3957], ["O", 0.2171, 0.8623, 0.4932], ["Mg", 0.6901, 0.0666, 0.6232], ["Mg", 0.8844, 0.9335, 0.5966], ["O", 0.2895, 0.4902, 0.7664], ["Mg", 0.506, 0.1568, 0.0886], ["O", 0.9882, 0.2734, 0.3596], ["Mg", 0.6392, 0.3764, 0.9869], ["O", 0.3294, 0.2753, 0.4994], ["O", 0.1051, 0.6555, 0.8193], ["O", 0.7054, 0.0201, 0.0322], ["O", 0.6923, 0.7945, 0.939], ["Mg", 0.6347, 0.3528, 0.2531], ["O", 0.1331, 0.0238, 0.1398], ["O", 0.2261, 0.2673, 0.2817], ["Mg", 0.2895, 0.3597, 0.8894], ["O", 0.9387, 0.86, 0.4461], ["O", 0.6801, 0.9052, 0.372], ["O", 0.6157, 0.6494, 0.3563], ["O", 0.8824, 0.1625, 0.9837], ["Ti", 0.072, 0.8851, 0.072], ["O", 0.7013, 0.887, 0.6048], ["O", 0.4658, 0.3003, 0.1865], ["Mg", 0.7164, 0.8658, 0.7822], ["O", 0.8776, 0.3887, 0.1513], ["O", 0.0603, 0.0347, 0.7041], ["Mg", 0.9504, 0.9751, 0.8436], ["O", 0.5419, 0.0144, 0.1913], ["O", 0.3036, 0.8961, 0.2686], ["O", 0.1299, 0.0696, 0.3662], ["Ti", 0.4065, 0.119, 0.5259], ["O", 0.8444, 0.103, 0.5449], ["Ti", 0.8195, 0.7624, 0.0255], ["Ti", 0.7982, 0.3878, 0.7646], ["O", 0.4712, 0.3971, 0.9282], ["O", 0.6706, 0.2463, 0.105], ["O", 0.1021, 0.2471, 0.0935], ["O", 0.7717, 0.369, 0.3656]]}, "structure_after_r2scan": {"lattice_angstrom": [[11.331, 0.048, -0.234], [0.048, 11.12, -0.099], [-0.234, -0.099, 11.438]], "sites_fractional": [["Ti", 0.7983, 0.1516, 0.1123], ["Mg", 0.053, 0.1502, 0.2491], ["Ti", 0.8874, 0.5129, 0.0368], ["Mg", 0.5071, 0.2462, 0.782], ["Ti", 0.6702, 0.7972, 0.4704], ["O", 0.6695, 0.2898, 0.8249], ["O", 0.6127, 0.4899, 0.1494], ["O", 0.5281, 0.6397, 0.7955], ["O", 0.3335, 0.2355, 0.7633], ["Mg", 0.5999, 0.9067, 0.0533], ["O", 0.0834, 0.496, 0.2426], ["Mg", 0.1037, 0.8936, 0.3781], ["O", 0.1412, 0.256, 0.6253], ["O", 0.7731, 0.4624, 0.9279], ["Ti", 0.9468, 0.6754, 0.765], ["Mg", 0.4951, 0.5826, 0.4336], ["O", 0.3282, 0.1611, 0.02], ["Mg", 0.1918, 0.6138, 0.6833], ["O", 0.8987, 0.8333, 0.7394], ["Ti", 0.1797, 0.3837, 0.1775], ["O", 0.4289, 0.8854, 0.9926], ["O", 0.0227, 0.461, 0.9781], ["O", 0.5311, 0.1053, 0.9019], ["O", 0.5457, 0.1663, 0.6121], ["O", 0.0011, 0.8698, 0.2212], ["O", 0.8915, 0.6505, 0.1292], ["Ti", 0.291, 0.3717, 0.6434], ["O", 0.438, 0.6512, 0.1239], ["Ti", 0.4297, 0.9783, 0.8673], ["O", 0.2276, 0.4913, 0.5544], ["O", 0.0923, 0.7038, 0.3689], ["O", 0.0454, 0.6934, 0.609], ["Mg", 0.1629, 0.5389, 0.928], ["O", 0.4825, 0.9516, 0.4606], ["O", 0.1616, 0.7565, 0.085], ["O", 0.4539, 0.4028, 0.6723], ["O", 0.6823, 0.7648, 0.1237], ["O", 0.6566, 0.1683, 0.3506], ["Mg", 0.8057, 0.507, 0.5274], ["Ti", 0.5714, 0.035, 0.3252], ["O", 0.2559, 0.4371, 0.0472], ["Ti", 0.5898, 0.6496, 0.1826], ["Ti", 0.1747, 0.1257, 0.0167], ["Mg", 0.9708, 0.2013, 0.65], ["Mg", 0.207, 0.5636, 0.391], ["Ti", 0.9701, 0.7017, 0.4718], ["Mg", 0.0475, 0.6822, 0.2031], ["Mg", 0.5631, 0.3392, 0.5578], ["Ti", 0.198, 0.1356, 0.7365], ["O", 0.8808, 0.1043, 0.2522], ["O", 0.9132, 0.3069, 0.771], ["O", 0.9232, 0.8848, 0.9983], ["O", 0.7898, 0.6897, 0.4882], ["Mg", 0.2335, 0.8967, 0.6556], ["O", 0.142, 0.2198, 0.8744], ["O", 0.3092, 0.4571, 0.278], ["Mg", 0.4408, 0.4996, 0.8169], ["Mg", 0.3363, 0.7941, 0.1123], ["O", 0.7886, 0.0415, 0.7698], ["O", 0.2911, 0.0617, 0.5999], ["O", 0.7167, 0.389, 0.6138], ["O", 0.2796, 0.9945, 0.8037], ["Mg", 0.4248, 0.4656, 0.1106], ["Mg", 0.1622, 0.2198, 0.4536], ["O", 0.0989, 0.9944, 0.9452], ["Mg", 0.7178, 0.1305, 0.8929], ["Mg", 0.9919, 0.2922, 0.9324], ["O", 0.3488, 0.6619, 0.4021], ["O", 0.8617, 0.5469, 0.6996], ["O", 0.9475, 0.5347, 0.4319], ["O", 0.4198, 0.133, 0.3572], ["Ti", 0.9286, 0.4182, 0.3128], ["O", 0.5184, 0.4079, 0.4063], ["Ti", 0.4738, 0.7455, 0.6986], ["O", 0.8749, 0.6591, 0.91], ["Mg", 0.8606, 0.9328, 0.3033], ["Mg", 0.2792, 0.056, 0.2768], ["O", 0.3142, 0.741, 0.6915], ["Ti", 0.3875, 0.3178, 0.3317], ["Ti", 0.3647, 0.8221, 0.4116], ["O", 0.5407, 0.7187, 0.5519], ["O", 0.5157, 0.8991, 0.7526], ["Mg", 0.8284, 0.202, 0.3963], ["O", 0.2394, 0.8617, 0.4889], ["Mg", 0.7068, 0.0896, 0.6205], ["Mg", 0.9048, 0.9535, 0.601], ["O", 0.2647, 0.471, 0.7939], ["Mg", 0.5006, 0.1708, 0.0777], ["O", 0.0044, 0.2839, 0.368], ["Mg", 0.6397, 0.3843, 0.992], ["O", 0.3391, 0.2712, 0.5033], ["O", 0.0967, 0.6533, 0.8216], ["O", 0.7257, 0.0262, 0.0537], ["O", 0.6941, 0.8312, 0.9155], ["Mg", 0.6359, 0.3456, 0.2639], ["O", 0.1585, 0.0288, 0.1503], ["O", 0.2298, 0.2529, 0.2807], ["Mg", 0.303, 0.3178, 0.9171], ["O", 0.945, 0.8726, 0.4521], ["O", 0.6928, 0.9122, 0.349], ["O", 0.5897, 0.685, 0.3375], ["O", 0.8774, 0.1761, 0.9812], ["Ti", 0.0718, 0.8948, 0.0793], ["O", 0.7126, 0.9074, 0.5855], ["O", 0.4631, 0.3022, 0.1963], ["Mg", 0.7204, 0.8782, 0.7583], ["O", 0.8755, 0.3989, 0.1562], ["O", 0.0528, 0.0433, 0.7002], ["Mg", 0.9485, 0.9812, 0.8466], ["O", 0.5287, 0.0225, 0.1752], ["O", 0.3264, 0.8796, 0.2676], ["O", 0.1383, 0.0644, 0.3775], ["Ti", 0.416, 0.1053, 0.5239], ["O", 0.8551, 0.1239, 0.5446], ["Ti", 0.8097, 0.77, 0.0071], ["Ti", 0.7846, 0.3993, 0.765], ["O", 0.4689, 0.387, 0.9452], ["O", 0.6662, 0.2515, 0.1018], ["O", 0.0917, 0.2511, 0.0988], ["O", 0.7825, 0.3797, 0.3701]]}, "run_times": ["r²SCAN and HSE06 on the channel's crystal in our DFT code (8 atoms): 8 s on 16 vCPUs (Intel Xeon).", "melt, quench and vibrations of the glass with PET-MAD, 6 runs (120 atoms): 4,976 to 8,808 s each on 4 vCPUs (AMD EPYC).", "r²SCAN relaxation of the glass in our DFT code, 6 runs (120 atoms): 245 to 860 s each on 16 vCPUs (AMD EPYC, Intel Xeon).", "levels of the glass in our DFT code, once with HSE06 and twice with dielectric-dependent PBE0, 6 runs (120 atoms): 356 to 1,437 s each on 16 vCPUs (AMD EPYC, Intel Xeon).", "melt and quench of the insulator on the channel with PET-MAD, 10 runs (288 atoms): 766 to 1,817 s each on 16 vCPUs (AMD EPYC, Intel Xeon).", "r²SCAN relaxation of the stack in our DFT code, 10 runs (384 atoms): 194 to 613 s each on 16 vCPUs (AMD EPYC, Intel Xeon)."]}